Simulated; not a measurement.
{"formula": "BaNiAs2", "space_group": "Fmm2", "property": "electric field gradients and quadrupole couplings", "method": {"name": "r²SCAN", "program": "our DFT code", "known_error": "In our tests on 74 crystals, 83 quadrupole couplings of various elements lay typically 10% from the measured ones, and within 25% four times in five, though small ones can be far off."}, "notes": ["The gradients are for atoms at rest. Vzz is the tensor's principal value of largest size. A coupling is the size of eQVzz/h, for the isotope's tabulated quadrupole moment Q (Stone, IAEA, INDC(NDS)-0833, 2021). A site's number counts its element's sites in the structure's order.", "The gradient at Ni is less sure than the known error says. In our repeats of gradients over 0.3 × 10²¹ V/m² that passed our other checks, our DFT code's and VASP's sizes differed by over a quarter at 17 of 48 sites of Ni and 12 of 44 of Ir, against 4% of all others."], "caution": "Some of these results are doubtful; see the notes after them.", "values": {"sites": {"Ba": {"Vzz_1e21_V_per_m2": -6.8, "asymmetry": 0.02, "isotope": "137Ba", "quadrupole_coupling_size_MHz": 38.8, "highest_NQR_line_MHz": 19.4}, "Ni": {"Vzz_1e21_V_per_m2": 0.55, "asymmetry": 0.81, "isotope": "61Ni", "quadrupole_coupling_size_MHz": 2.16, "highest_NQR_line_MHz": 1.19}, "As1": {"Vzz_1e21_V_per_m2": 1.81, "asymmetry": 0.01, "Vzz_axis": "along b", "isotope": "75As", "quadrupole_coupling_size_MHz": 13.6, "highest_NQR_line_MHz": 6.79}, "As2": {"Vzz_1e21_V_per_m2": -35.3, "asymmetry": 0.24, "Vzz_axis": "along b", "isotope": "75As", "quadrupole_coupling_size_MHz": 265, "highest_NQR_line_MHz": 134}}}, "structure": {"cell": {"a": 5.953, "b": 22.293, "c": 5.715}, "sites": [["Ba", "8c", 0, 0.1179, 0], ["Ni", "8b", 0.25, 0.25, 0.2487], ["As", "8c", 0, 0.2, 0.4986], ["As", "8d", 0.2075, 0, 0.2846]], "relaxed_in": "r²SCAN", "starting_structure": "a calculated one from the Alexandria database"}, "ground_state": {"method": "r²SCAN", "program": "our DFT code", "energy_above_hull_meV_per_atom": 54, "magnetic_order": "none"}, "notes_on_the_results": {"notes": ["By Löwdin's projections, As1's p orbital along the axis of Vzz holds 1.28 electrons, and the two across it 1.30 each on average; As2's p orbital along the axis of Vzz holds 1.49 electrons, and the two across it 0.98 each on average. These counts move charge from anions to cations, so they compare only between sites with like neighbours, and to about 0.03 electron. In our tests such counts followed large changes of a gradient, but not always those of about 10%.", "At Ba and Ni, a coarser mesh of k-points may change the gradient by up to a quarter, or by 0.04 × 10²¹ V/m² where it is small.", "Where the asymmetry is near 1, Vzz's sign and axis say little.", "The remaining notes are on the crystal's structure and ground state.", "Another structure of this formula, one built by analogy with a form of BaPdAs₂, in space group Cmcm, lies 21 meV per atom below the crystal."]}, "run_times": {"this_property": ["Our DFT code, r²SCAN single point with electric field gradients, 2 runs (8 atoms): 22 s (1,024 k-points) and 54 s (2,304 k-points) on 16 vCPUs (AMD EPYC).", "Our DFT code, r²SCAN single point (8 atoms, 576 k-points): 62 s on 4 vCPUs (AMD EPYC).", "Together these used 24 vCPU-minutes."]}}